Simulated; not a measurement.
{"formula": "C8H16Mn3N6O16", "space_group": "P-1", "property": "Bader charges", "method": {"name": "r²SCAN+U+rVV10 (U = 1.7 eV on Mn), with Bader's analysis of the density", "program": "our DFT code", "known_error": "In our tests on over 100 crystals, our DFT code's and VASP's mean charges of an element differed by 0.01 e in the median, and by about 0.3 e at most, in perchlorates, where our DFT code's match a calculation with all the electrons."}, "notes": ["Sites are numbered by element in the order of the structure's list, and are given only where an element's atoms differ by 0.05 e or more.", "A Bader charge is not an oxidation state: in a salt it's usually smaller, and in an alloy it also counts how the atoms share the space.", "Our own script averages the atoms' charges, and gives any maximum of the density on a bond between two like atoms of a non-metal or metalloid to those atoms.", "The remaining notes are on the crystal's structure and ground state.", "In our tests on oxides of divalent Mn or Ni, the gap in r²SCAN with a U was mostly too narrow, by up to 1.8 eV.", "r²SCAN+U+rVV10 can choose the wrong magnetic order, or give one to a crystal that really has none."], "caution": "The crystal's structure or ground state is in some doubt; see the notes after the results.", "structure": {"cell": {"a": 7.115, "b": 7.213, "c": 9.628, "alpha": 80.69, "beta": 88.3, "gamma": 76.74}, "sites": [["Mn", "1a", 0, 0, 0], ["Mn", "2i", 0.2793, 0.64, 0.4083], ["C", "2i", 0.3151, 0.481, 0.7331], ["C", "2i", 0.3644, 0.9017, 0.8253], ["C", "2i", 0.4192, 0.8053, 0.9713], ["C", "2i", 0.4483, 0.3571, 0.8439], ["O", "2i", 0.0275, 0.2639, 0.5932], ["O", "2i", 0.0475, 0.2717, 0.0315], ["O", "2i", 0.1507, 0.5673, 0.7626], ["O", "2i", 0.1957, 0.0068, 0.8103], ["O", "2i", 0.2076, 0.3805, 0.3476], ["O", "2i", 0.3209, 0.9065, 0.4656], ["O", "2i", 0.3878, 0.4887, 0.6099], ["O", "2i", 0.4835, 0.8734, 0.727], ["N", "2i", 0.2882, 0.8323, 0.0735], ["N", "2i", 0.3724, 0.7281, 0.1916], ["N", "2i", 0.4129, 0.3129, 0.9813], ["H", "2i", 0.0339, 0.6496, 0.9062], ["H", "2i", 0.0978, 0.1581, 0.6636], ["H", "2i", 0.1065, 0.2709, 0.5087], ["H", "2i", 0.0808, 0.4058, 0.3014], ["H", "2i", 0.176, 0.3027, 0.0247], ["H", "2i", 0.3034, 0.2962, 0.2963], ["H", "2i", 0.3737, 0.8983, 0.56], ["H", "2i", 0.3986, 0.9716, 0.3979]], "relaxed_in": "r²SCAN+U+rVV10 (U = 1.7 eV on Mn)", "starting_structure": "a measured one from the Crystallography Open Database"}, "values": {"mean_charges_e": {"Mn": 1.6, "C": 1.4, "O": -1.29, "N": -0.95, "H": 0.64}, "charges_of_unlike_sites_e": {"C1": 1.77, "C2": 1.76, "C3": 1.04, "C4": 1.04, "N1": -0.78, "N2": -0.79, "N3": -1.27}, "mean_basin_volumes_Å3": {"Mn": 10.8, "C": 5.9, "O": 17.2, "N": 13.8, "H": 1.7}}, "ground_state": {"method": "r²SCAN+U+rVV10", "program": "our DFT code", "energy_above_hull_meV_per_atom": 115, "magnetic_order": "ferrimagnetic", "kind_of_order_is_decided_in_this_method": false}, "notes_on_the_results": {"notes": ["The basins leave out 2% of the cell, where the density is under 0.001 electrons per bohr³.", "The remaining notes are on the crystal's structure and ground state.", "The magnetic order is undecided, since the lowest states are too close to rank with confidence.", "The gap depends on the order: in r²SCAN+U+rVV10 and on the same k-points, another state, with opposed spins and no net moment, has a gap that is 0.09 eV wider."]}, "run_times": {"this_property": ["Our DFT code, r²SCAN+U+rVV10 single point with Bader charges (49 atoms, 90 k-points, spin-polarised): 3.1 min on 16 vCPUs (AMD EPYC)."]}}